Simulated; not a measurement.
{"material": "amorphous Si₅₀Al₃₈B₁₂ oxynitride with 32% N", "family": "silicate glasses and oxynitrides", "design": {"base": "Si", "second": "B", "second_percent": 12, "third": "Al", "third_percent": 38, "fourth": null, "fourth_percent": 0, "nitrogen": 32}, "nominal_atomic_percent": {"Al": 15.15, "B": 4.78, "N": 19.24, "O": 40.89, "Si": 19.93}, "method": "One cell of this glass, which learned potentials quenched from the melt and DFT then relaxed. One cell's values scatter about the glass's. Springs kept the hot anions from pairing. So fast a quench leaves more disorder than a real glass has, and the composition may really crystallise or unmix. VASP then calculated the cells in r²SCAN+rVV10 at one k-point, without spin. A cell counts as relaxed if no force is over 0.15 eV/Å. A learned potential proposes how the ions follow a strain or a field, and directions in which it slides are pinned. That can leave one cell's modulus a fifth too high. The moduli are Voigt's averages, an upper bound. Neighbours are counted within 1.32 times the cation's usual distance to its three nearest anions, and their means are over the cations. The mean bond length averages each kind of bond's median. The formation energy is from the elements' crystals and molecules, whose runs had their own cutoff and k-meshes, with no correction. The electrons' responses are plain r²SCAN's. The spectrum is of independent electrons on a finer mesh, with the empty bands raised by HSE06's shift. Tauc's line is fitted where α is 30,000 to 200,000 per cm, and no gap is given where it ends well below the cells' lowest transitions. The index is at 633 nm, from ε∞ in a finite field, with that spectrum's dispersion.", "check_against_measurements": {"summary": "Against measurements on dense films and bulk glasses of oxides and oxynitrides, this method's mean error, and its root-mean-square error in a change, were: density 1% low and 5% (45 cases); Young's modulus 18% low and 21% (29 cases); index 1% high and 3% (34 cases); dielectric constant κ 3% low and 37% (76 cases); Tauc gap 13% low and 23% (31 cases, and 1 with no value). Over amorphous materials of all sorts, they were 1% high and 2% for 50 bond lengths, and 1% high and 13% for 53 coordination numbers. No formation energy or thermal conductivity was compared.", "properties": {"density": {"bar": "met", "least_change_taken_as_resolved": "12%"}, "Young's modulus": {"bar": "missed, with an error in a change of 21% (23% among films), against a bar of 11% and 64% for predicting no change", "least_change_taken_as_resolved": "26%"}, "refractive index": {"bar": "missed, with an error in a change of 4.1% among films, against a bar of 3.5% and 19% for predicting no change", "least_change_taken_as_resolved": "7%"}, "dielectric constant κ": {"bar": "missed, with an error in a change of 37% (45% among films), against a bar of 15% and 90% for predicting no change", "least_change_taken_as_resolved": "57%"}, "Tauc gap": {"bar": "missed, with an error in a change of 23%, against a bar of 9% and 39% for predicting no change", "least_change_taken_as_resolved": "26%"}, "mean bond length": {"bar": "missed, with an error in a change of 2.7% among films, against a bar of 2% and 22% for predicting no change", "least_change_taken_as_resolved": "4%"}, "mean coordination number": {"bar": "missed, with an error in a change of 13% (15% among films), against a bar of 10% and 69% for predicting no change", "least_change_taken_as_resolved": "17%"}}}, "caution": "Some of these results are doubtful; see the notes after them.", "atoms_in_the_cell": {"Al": 15, "B": 4, "N": 19, "O": 40, "Si": 20}, "density_g_per_cm3": 2.776, "youngs_modulus_gpa": 132.664, "mean_coordination": 3.897, "mean_bond_length_angstrom": 1.711, "formation_energy_ev_per_atom": -2.322, "static_dielectric_constant": 6.483, "refractive_index": 1.725, "tauc_gap_ev": 5.757, "bulk_modulus_gpa": 94.602, "shear_modulus_gpa": 52.383, "electronic_dielectric_constant": 2.919, "hse06_gap_between_levels_at_gamma_ev": 4.481, "failures": [], "structure_from_the_learned_potential": {"cubic_cell_side_angstrom": 10.493, "positions_angstrom": {"Al": [[9.575, 10.284, 8.093], [2.236, 10.425, 1.673], [3.551, 8.815, 5.486], [9.332, 5.3, 5.559], [0.538, 7.989, 9.747], [3.477, 8.007, 8.594], [3.928, 4.055, 5.561], [6.958, 0.74, 9.713], [9.12, 3.003, 7.56], [3.21, 7.174, 2.375], [0.81, 5.277, 1.2], [8.125, 7.628, 9.613], [1.761, 4.809, 4.056], [9.722, 1.055, 2.7], [0.899, 10.034, 4.411]], "B": [[5.907, 8.831, 9.251], [3.984, 8.937, 0.406], [3.025, 3.614, 0.764], [9.559, 1.26, 0.021]], "N": [[7.983, 8.384, 0.731], [9.523, 9.419, 6.297], [4.575, 9.12, 9.702], [8.84, 0.814, 9.504], [4.152, 3.352, 1.491], [10.068, 3.92, 8.984], [4.62, 3.281, 7.079], [9.599, 8.355, 8.648], [3.376, 7.621, 6.874], [5.296, 9.384, 5.072], [2.323, 10.211, 5.529], [6.62, 4.509, 2.453], [1.926, 4.079, 0.162], [3.256, 0.871, 7.987], [8.734, 10.0, 2.483], [10.135, 1.071, 4.652], [1.656, 6.095, 2.585], [3.14, 8.756, 1.4], [2.669, 5.329, 5.487]], "O": [[4.439, 6.05, 1.913], [10.218, 1.664, 1.008], [8.82, 6.62, 6.555], [0.179, 5.805, 4.551], [9.0, 1.283, 7.041], [1.957, 5.232, 7.976], [7.868, 3.418, 0.287], [6.335, 6.86, 4.043], [0.892, 0.375, 8.023], [2.117, 0.612, 0.062], [3.875, 7.804, 3.892], [8.608, 2.508, 2.812], [7.497, 0.493, 4.928], [5.751, 4.623, 5.292], [9.927, 3.636, 6.058], [6.6, 0.404, 0.879], [5.72, 4.988, 10.384], [8.338, 5.898, 9.693], [8.161, 4.918, 4.403], [9.622, 7.312, 2.633], [7.529, 3.638, 7.26], [3.301, 1.008, 2.496], [3.504, 3.371, 3.992], [0.866, 0.074, 2.727], [5.728, 1.747, 9.039], [6.839, 9.664, 8.829], [5.363, 1.587, 3.918], [5.56, 0.94, 6.559], [5.849, 5.545, 7.778], [0.837, 3.345, 3.812], [9.589, 4.682, 1.269], [0.784, 7.191, 6.823], [1.555, 2.257, 6.2], [1.993, 8.878, 9.118], [3.883, 6.526, 9.417], [6.314, 7.471, 9.231], [0.731, 6.19, 10.1], [1.074, 8.3, 4.146], [0.262, 8.711, 0.791], [6.017, 8.971, 2.514]], "Si": [[0.438, 7.011, 3.5], [0.35, 2.568, 5.117], [2.076, 0.809, 6.729], [8.087, 3.679, 1.92], [5.506, 8.25, 3.857], [4.787, 1.713, 7.747], [6.684, 5.29, 4.029], [8.918, 0.362, 5.637], [4.133, 2.216, 3.019], [1.093, 4.743, 9.206], [9.781, 7.855, 6.963], [2.223, 6.366, 6.725], [7.243, 9.651, 1.661], [5.251, 4.768, 1.427], [9.38, 8.639, 1.666], [2.183, 0.098, 9.087], [5.876, 0.469, 5.06], [6.064, 4.179, 6.955], [5.385, 6.041, 9.222], [8.929, 4.516, 10.153]]}}, "structure_relaxed_by_dft": {"cubic_cell_side_angstrom": 10.465, "positions_angstrom": {"Al": [[9.528, 10.244, 8.07], [2.231, 10.405, 1.655], [3.564, 8.792, 5.486], [9.317, 5.263, 5.548], [0.527, 7.952, 9.733], [3.457, 7.983, 8.589], [3.922, 4.053, 5.54], [6.947, 0.778, 9.696], [9.09, 2.975, 7.546], [3.204, 7.156, 2.377], [0.804, 5.248, 1.203], [8.088, 7.594, 9.59], [1.786, 4.776, 4.032], [9.695, 1.045, 2.693], [0.931, 10.015, 4.374]], "B": [[5.894, 8.844, 9.212], [3.984, 8.923, 0.413], [3.036, 3.572, 0.742], [9.543, 1.282, 0.024]], "N": [[7.942, 8.358, 0.731], [9.458, 9.368, 6.287], [4.562, 9.113, 9.673], [8.825, 0.836, 9.473], [4.172, 3.335, 1.472], [10.035, 3.887, 8.96], [4.592, 3.288, 7.067], [9.557, 8.323, 8.639], [3.383, 7.602, 6.868], [5.307, 9.362, 5.068], [2.346, 10.192, 5.496], [6.613, 4.504, 2.439], [1.928, 4.059, 0.162], [3.243, 0.876, 7.972], [8.71, 9.957, 2.494], [10.124, 1.052, 4.645], [1.653, 6.077, 2.577], [3.123, 8.736, 1.394], [2.672, 5.325, 5.465]], "O": [[4.434, 6.036, 1.914], [10.193, 1.691, 1.019], [8.801, 6.564, 6.562], [0.191, 5.776, 4.555], [8.976, 1.269, 7.019], [1.951, 5.212, 7.949], [7.842, 3.379, 0.29], [6.332, 6.846, 4.039], [0.883, 0.357, 7.98], [2.067, 0.621, 0.054], [3.864, 7.787, 3.892], [8.581, 2.484, 2.817], [7.481, 0.518, 4.906], [5.739, 4.603, 5.269], [9.899, 3.607, 6.043], [6.589, 0.419, 0.884], [5.718, 4.98, 10.34], [8.3, 5.871, 9.669], [8.156, 4.895, 4.381], [9.569, 7.253, 2.637], [7.507, 3.625, 7.252], [3.294, 1.018, 2.469], [3.479, 3.389, 3.961], [0.865, 0.087, 2.701], [5.702, 1.774, 9.033], [6.822, 9.684, 8.79], [5.345, 1.602, 3.915], [5.539, 0.952, 6.551], [5.835, 5.548, 7.74], [0.836, 3.327, 3.787], [9.547, 4.659, 1.277], [0.789, 7.186, 6.822], [1.566, 2.26, 6.182], [1.975, 8.847, 9.108], [3.863, 6.505, 9.411], [6.293, 7.474, 9.177], [0.712, 6.157, 10.073], [1.043, 8.284, 4.123], [0.253, 8.658, 0.81], [5.979, 8.949, 2.494]], "Si": [[0.431, 6.974, 3.493], [0.353, 2.553, 5.1], [2.077, 0.805, 6.704], [8.077, 3.669, 1.928], [5.498, 8.232, 3.851], [4.766, 1.728, 7.736], [6.676, 5.274, 4.013], [8.895, 0.344, 5.618], [4.129, 2.227, 2.994], [1.092, 4.709, 9.178], [9.742, 7.821, 6.958], [2.225, 6.353, 6.704], [7.221, 9.629, 1.665], [5.25, 4.761, 1.413], [9.337, 8.588, 1.677], [2.168, 0.095, 9.055], [5.864, 0.482, 5.052], [6.044, 4.168, 6.938], [5.372, 6.039, 9.185], [8.892, 4.486, 10.116]]}}, "notes_on_the_results": {"known_limit": "Over the 6 cells of amorphous Si₅₀Al₃₈B₁₂ oxynitride with 32% N, 3 of the 29 B atoms have only two neighbours. The learned potential's fast quench often leaves such atoms, so boron's coordination here, and the properties that depend on it, needn't be a real glass's."}, "run_times": ["melt and quench on the learned potential PET-MAD-S 1.6 (with VASP's single points, to correct its pressure), 6 runs (98 to 103 atoms): 5,064 to 6,744 s each on 4 vCPUs (AMD EPYC).", "r²SCAN+rVV10 relaxation in VASP, 6 runs (98 to 103 atoms): 227 to 540 s each on 16 vCPUs (AMD EPYC, Intel Xeon).", "r²SCAN response to a field in VASP, 4 runs (98 to 103 atoms): 809 to 1,735 s each on 16 vCPUs (AMD EPYC).", "r²SCAN+rVV10 force constants in VASP, 4 runs (98 to 103 atoms): 384 to 766 s each on 16 vCPUs (AMD EPYC).", "r²SCAN+rVV10 elastic constants in VASP, 6 runs (98 to 103 atoms): 533 to 1,935 s each on 16 vCPUs (AMD EPYC).", "HSE06 levels in VASP, 4 runs (98 to 103 atoms): 105 to 137 s each on 16 vCPUs (AMD EPYC).", "r²SCAN optical spectrum in VASP, 4 runs (98 to 103 atoms): 380 to 875 s each on 16 vCPUs (AMD EPYC, Intel Xeon)."]}